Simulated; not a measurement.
{"pair": "Si–W", "atomic_numbers": [14, 74], "series": ["Short-range repulsion between Si and another atom", "Short-range repulsion between W and another atom"], "about": "The energy of two neutral atoms as they're pushed together, over that of the separate atoms in the same method. It sets how an ion scatters and slows in plasma etching, sputtering and implantation. Each value is that of the lowest electronic state found with the nuclei at rest. A real collision can be too fast to stay in that state, and can eject electrons, and in a solid the neighbours change the last few eV.", "method": "All-electron calculations in PySCF, spin-unrestricted, with scalar relativity (spin-free X2C), Gaussian nuclei, density fitting and no spin–orbit coupling. The basis is Dyall's uncontracted all-electron triple-zeta one, to which we added even-tempered diffuse functions, and d and f functions in its gaps. It has no counterpoise correction. Of the functionals, r²SCAN is the main one, and only ωB97M-V has a term for dispersion.", "search": "At each distance r²SCAN searched the spins and the numbers of filled σ, π, δ and φ orbitals, in the like double-zeta basis, with real orbitals and the symmetry C2v. It moved one electron at a time, tried the neighbouring distances' configurations and orbitals, and tried opposite spins on the two atoms. The other methods ranked up to twelve of its configurations within 2 eV of its lowest, in that basis. Its own lowest few and each of theirs were then run in the triple-zeta basis, where each method gives its lowest. They all start from r²SCAN's orbitals, so they can miss a state that it puts higher or lacks, as where Hartree–Fock would part the two spins further, or slide into another of the same symmetry. No solution's stability was tested, so one may be a saddle point, and too high. For each free atom, up to eight within 2 eV were run in every method. A d-block atom was also run from every high-spin filling of its s and d orbitals, and of their hybrids. Under about 100 eV, Hartree–Fock then made a like search of its own for the pair, and gives the lower of its two results. MP2 and CCSD(T) weren't run on that search's states.", "correlated_methods": "CCSD(T) is unrestricted MP2 in the triple-zeta basis, plus the difference between CCSD(T) and MP2 in the double-zeta one, without its highest empty orbitals. For the pair it's the lowest over the configurations that are lowest in r²SCAN, ωB97M-V or MP2. A run with an amplitude over 0.6 has broken down, and isn't counted, for the pair or for an atom. CCSD(T) also needs the same Hartree–Fock determinant in both bases. So under 100 eV it isn't given where a jump in the difference between their MP2 correlation energies suggests otherwise, as at about 0.2% of points. MP2 and CCSD(T) correlate the outer 30 of the 88 electrons, and are given only at distances where a gap still lies between those and the rest. In MP2 tests of four heavy pairs that freeze shallow shells, that raised the repulsion by up to 4% at 20 to 110 eV, and by up to 16% at a few eV.", "formulas": "ZBL, Kr–C and Molière aren't calculations of this pair. They're the general screened Coulomb formulas that simulators of sputtering and implantation use, with the last two on Firsov's screening length, as in SDTrimSP's manual (Mutzke et al., report IPP 2019-02).", "numerical_checks": "A sample of 89 pairs was searched again, about twice as widely. Atoms with open d shells are the hardest to search, and there is one such atom in 39 of those pairs, and two in 14. Of the sample's 1845 distances, the second search was over 0.05 eV lower at 5 (at worst by 0.08 eV, for Mg–La at 2.2 Å, or 4% of its energy of 2.11 eV), and the first at 4 (at worst by 0.12 eV, for Br–Zr at 2 Å, or 7.1% of its energy of -1.67 eV). At 24 test geometries of 12 pairs, a much finer grid, exact integrals on the same density, and dropping fewer nearly dependent functions each moved r²SCAN's repulsion by at most 0.004 eV, and at most 0.7%.", "lab_check": "This sort of pair hasn't been checked against measurements, which we have only for pairs of noble gases. Pairs of noble gases missed our check against 26 curves of 14 pairs, which were fitted to the scattering of fast beams between 1954 and 1974, and mostly come from one review (Leonas, Sov. Phys. Usp. 15, 266 (1973)). At the middles of those curves, from 0.4 to 78 eV, r²SCAN's closest approach is off by a mean 5.4% (the mark was 5%, the signed mean is +3.7% and the worst 13%), CCSD(T)'s by 5.4% and the ZBL formula's by 9.7%. In its changes between pairs, of a mean 0.61 Å, r²SCAN is off by 21% (the mark was a third), with the right sign in 219 of the 222 over 0.1 Å.", "doubts": ["All the methods lack spin–orbit coupling, which is strong in W. In rough tests of six pairs with W, Pt, Pb or Bi (smeared r²SCAN without spin, in the double-zeta basis), it raised the repulsion by 8 to 48% at 2 to 5 eV, and moved it by up to 5% near 35 eV, and by at most 0.6% over 200 eV. So the last few eV are probably too low, and the free atom's spin needn't be the real one's.", "Some of these results are doubtful; see the notes after them."], "free_atoms_in_r²SCAN": {"Si": {"spin": 2, "highest_filled_level_eV": -4.9}, "W": {"spin": 6, "highest_filled_level_eV": -4.3}}, "energies_eV": [{"distance_Å": 0.25, "r²SCAN": 9688.9, "LDA": 9673.6, "PBE0": 9685.5, "ωB97M-V": 9688.4, "Hartree–Fock": 9691.3, "MP2": 9694.7, "CCSD(T)": 9694.0, "ZBL": 10482.4, "Kr–C": 9848.1, "Molière": 9955.2}, {"distance_Å": 0.3, "r²SCAN": 6156.9, "LDA": 6144.4, "PBE0": 6154.6, "ωB97M-V": 6156.7, "Hartree–Fock": 6160.0, "MP2": 6162.7, "CCSD(T)": 6162.3, "ZBL": 6768.8, "Kr–C": 6361.8, "Molière": 6689.5}, {"distance_Å": 0.35, "r²SCAN": 4118.2, "LDA": 4107.1, "PBE0": 4116.6, "ωB97M-V": 4118.3, "Hartree–Fock": 4123.2, "ZBL": 4564.3, "Kr–C": 4282.2, "Molière": 4701.7}, {"distance_Å": 0.4, "r²SCAN": 2863.9, "LDA": 2853.8, "PBE0": 2862.6, "ωB97M-V": 2864.2, "Hartree–Fock": 2869.7, "ZBL": 3183.6, "Kr–C": 2975.0, "Molière": 3409.5}, {"distance_Å": 0.45, "r²SCAN": 2040.1, "LDA": 2031.1, "PBE0": 2039.1, "ωB97M-V": 2040.4, "Hartree–Fock": 2045.9, "ZBL": 2281.8, "Kr–C": 2120.1, "Molière": 2528.4}, {"distance_Å": 0.5, "r²SCAN": 1471.2, "LDA": 1463.5, "PBE0": 1470.4, "ωB97M-V": 1471.5, "Hartree–Fock": 1476.8, "ZBL": 1672.1, "Kr–C": 1543.1, "Molière": 1906.1}, {"distance_Å": 0.6, "r²SCAN": 802.9, "LDA": 796.8, "PBE0": 802.5, "ωB97M-V": 803.1, "Hartree–Fock": 807.9, "MP2": 804.2, "CCSD(T)": 804.9, "ZBL": 945.8, "Kr–C": 860.2, "Molière": 1121.7}, {"distance_Å": 0.7, "r²SCAN": 472.2, "LDA": 467.1, "PBE0": 472.1, "ωB97M-V": 472.5, "Hartree–Fock": 477.9, "MP2": 472.7, "CCSD(T)": 473.6, "ZBL": 563.7, "Kr–C": 505.4, "Molière": 681.5}, {"distance_Å": 0.8, "r²SCAN": 293.1, "LDA": 288.5, "PBE0": 293.1, "ωB97M-V": 293.3, "Hartree–Fock": 299.5, "MP2": 293.3, "CCSD(T)": 294.4, "ZBL": 349.3, "Kr–C": 308.7, "Molière": 423.2}, {"distance_Å": 0.9, "r²SCAN": 185.4, "LDA": 181.2, "PBE0": 185.5, "ωB97M-V": 185.4, "Hartree–Fock": 191.9, "MP2": 185.4, "CCSD(T)": 186.6, "ZBL": 223.1, "Kr–C": 194.1, "Molière": 267.2}, {"distance_Å": 1.0, "r²SCAN": 117.6, "LDA": 113.9, "PBE0": 117.7, "ωB97M-V": 117.5, "Hartree–Fock": 123.4, "MP2": 117.4, "CCSD(T)": 118.5, "ZBL": 146.1, "Kr–C": 124.7, "Molière": 170.8}, {"distance_Å": 1.1, "r²SCAN": 74.34, "LDA": 71.46, "PBE0": 74.56, "ωB97M-V": 74.48, "Hartree–Fock": 79.6, "MP2": 74.32, "CCSD(T)": 75.15, "ZBL": 97.68, "Kr–C": 81.48, "Molière": 110.3}, {"distance_Å": 1.2, "r²SCAN": 47.5, "LDA": 44.86, "PBE0": 47.71, "ωB97M-V": 47.53, "Hartree–Fock": 51.92, "MP2": 47.21, "CCSD(T)": 47.86, "ZBL": 66.57, "Kr–C": 53.92, "Molière": 71.81}, {"distance_Å": 1.3, "r²SCAN": 29.86, "LDA": 27.75, "PBE0": 30.12, "ωB97M-V": 29.9, "Hartree–Fock": 33.73, "MP2": 29.74, "CCSD(T)": 30.4, "ZBL": 46.15, "Kr–C": 36.03, "Molière": 47.08}, {"distance_Å": 1.4, "r²SCAN": 18.29, "LDA": 16.6, "PBE0": 18.54, "ωB97M-V": 18.45, "Hartree–Fock": 22.03, "MP2": 18.17, "CCSD(T)": 18.76, "ZBL": 32.5, "Kr–C": 24.27, "Molière": 31.06}, {"distance_Å": 1.5, "r²SCAN": 10.69, "LDA": 9.121, "PBE0": 10.93, "ωB97M-V": 10.88, "Hartree–Fock": 14.36, "MP2": 10.62, "CCSD(T)": 11.11, "ZBL": 23.21, "Kr–C": 16.46, "Molière": 20.59}, {"distance_Å": 1.6, "r²SCAN": 5.628, "LDA": 4.145, "PBE0": 5.853, "ωB97M-V": 5.865, "Hartree–Fock": 9.245, "MP2": 5.631, "CCSD(T)": 5.992, "ZBL": 16.8, "Kr–C": 11.22, "Molière": 13.71}, {"distance_Å": 1.8, "r²SCAN": 0.063, "LDA": -1.294, "PBE0": 0.265, "ωB97M-V": 0.299, "Hartree–Fock": 3.443, "MP2": -0.109, "ZBL": 9.114, "Kr–C": 5.279, "Molière": 6.15}, {"distance_Å": 2.0, "r²SCAN": -2.144, "LDA": -3.621, "PBE0": -1.935, "ωB97M-V": -2.05, "Hartree–Fock": 0.824, "MP2": -2.628, "CCSD(T)": -2.147, "ZBL": 5.142, "Kr–C": 2.519, "Molière": 2.793}, {"distance_Å": 2.2, "r²SCAN": -2.866, "LDA": -4.12, "PBE0": -2.726, "ωB97M-V": -2.679, "Hartree–Fock": -0.274, "MP2": -3.124, "CCSD(T)": -2.815, "ZBL": 2.994, "Kr–C": 1.214, "Molière": 1.281}], "closest_approach": {"about": "The turning point of a head-on collision with that energy in the centre-of-mass frame, by interpolating each method's energies.", "values": [{"energy_eV": 1, "distance_Å": {"r²SCAN": 1.75, "LDA": 1.695, "PBE0": 1.76, "ωB97M-V": 1.763, "Hartree–Fock": 1.98, "MP2": 1.746, "CCSD(T)": 1.756, "ZBL": 2.634, "Kr–C": 2.254, "Molière": 2.264}, "formulas'_errors_in_%_of_r²SCAN's_distance": {"ZBL": 50.5, "Kr–C": 28.8, "Molière": 29.4}, "of_the_methods_but_Hartree–Fock": {"spread_in_%_of_r²SCAN's_distance": 3.9, "against_ZBL": "all stop the atoms closer together"}}, {"energy_eV": 3, "distance_Å": {"r²SCAN": 1.673, "LDA": 1.631, "PBE0": 1.68, "ωB97M-V": 1.682, "Hartree–Fock": 1.824, "MP2": 1.673, "CCSD(T)": 1.683, "ZBL": 2.199, "Kr–C": 1.952, "Molière": 1.982}, "formulas'_errors_in_%_of_r²SCAN's_distance": {"ZBL": 31.4, "Kr–C": 16.7, "Molière": 18.4}, "of_the_methods_but_Hartree–Fock": {"spread_in_%_of_r²SCAN's_distance": 3.1, "against_ZBL": "all stop the atoms closer together"}}, {"energy_eV": 10, "distance_Å": {"r²SCAN": 1.511, "LDA": 1.486, "PBE0": 1.516, "ωB97M-V": 1.515, "Hartree–Fock": 1.583, "MP2": 1.51, "CCSD(T)": 1.518, "ZBL": 1.769, "Kr–C": 1.63, "Molière": 1.678}, "formulas'_errors_in_%_of_r²SCAN's_distance": {"ZBL": 17.0, "Kr–C": 7.9, "Molière": 11.0}, "of_the_methods_but_Hartree–Fock": {"spread_in_%_of_r²SCAN's_distance": 2.2, "against_ZBL": "all stop the atoms closer together"}}, {"energy_eV": 30, "distance_Å": {"r²SCAN": 1.299, "LDA": 1.284, "PBE0": 1.301, "ωB97M-V": 1.299, "Hartree–Fock": 1.327, "MP2": 1.298, "CCSD(T)": 1.303, "ZBL": 1.423, "Kr–C": 1.346, "Molière": 1.408}, "formulas'_errors_in_%_of_r²SCAN's_distance": {"ZBL": 9.6, "Kr–C": 3.6, "Molière": 8.4}, "of_the_methods_but_Hartree–Fock": {"spread_in_%_of_r²SCAN's_distance": 1.4, "against_ZBL": "all stop the atoms closer together"}}, {"energy_eV": 100, "distance_Å": {"r²SCAN": 1.035, "LDA": 1.028, "PBE0": 1.036, "ωB97M-V": 1.035, "Hartree–Fock": 1.048, "MP2": 1.035, "CCSD(T)": 1.037, "ZBL": 1.094, "Kr–C": 1.051, "Molière": 1.123}, "formulas'_errors_in_%_of_r²SCAN's_distance": {"ZBL": 5.7, "Kr–C": 1.6, "Molière": 8.4}, "of_the_methods_but_Hartree–Fock": {"spread_in_%_of_r²SCAN's_distance": 0.9, "against_ZBL": "all stop the atoms closer together"}}, {"energy_eV": 300, "distance_Å": {"r²SCAN": 0.795, "LDA": 0.792, "PBE0": 0.795, "ωB97M-V": 0.795, "Hartree–Fock": 0.8, "MP2": 0.795, "CCSD(T)": 0.796, "ZBL": 0.833, "Kr–C": 0.806, "Molière": 0.875}, "formulas'_errors_in_%_of_r²SCAN's_distance": {"ZBL": 4.8, "Kr–C": 1.4, "Molière": 10.0}, "of_the_methods_but_Hartree–Fock": {"spread_in_%_of_r²SCAN's_distance": 0.5, "against_ZBL": "all stop the atoms closer together"}}, {"energy_eV": 1000, "distance_Å": {"r²SCAN": 0.562, "LDA": 0.561, "PBE0": 0.562, "ωB97M-V": 0.562, "Hartree–Fock": 0.563, "ZBL": 0.59, "Kr–C": 0.573, "Molière": 0.623}, "formulas'_errors_in_%_of_r²SCAN's_distance": {"ZBL": 4.9, "Kr–C": 2.0, "Molière": 10.7}, "of_the_methods_but_Hartree–Fock": {"spread_in_%_of_r²SCAN's_distance": 0.2, "against_ZBL": "all stop the atoms closer together"}}, {"energy_eV": 3000, "distance_Å": {"r²SCAN": 0.3934, "LDA": 0.3929, "PBE0": 0.3933, "ωB97M-V": 0.3934, "Hartree–Fock": 0.3937, "ZBL": 0.4087, "Kr–C": 0.3988, "Molière": 0.421}, "formulas'_errors_in_%_of_r²SCAN's_distance": {"ZBL": 3.9, "Kr–C": 1.4, "Molière": 7.0}, "of_the_methods_but_Hartree–Fock": {"spread_in_%_of_r²SCAN's_distance": 0.1, "against_ZBL": "all stop the atoms closer together"}}]}, "momentum_transfer_cross_section": {"about": "The classical scattering integral of 1 − cos θ over the impact area, at that energy in the centre-of-mass frame, by our own quadrature. A calculated curve counts only where it's positive, so the pair's attraction is left out. The nuclear stopping is the energy that the moving atom loses to one at rest, integrated over the impact area, and so is that area times half its loss in a head-on collision. It's for the elements' mean masses, and leaves out electronic stopping.", "values": [{"energy_eV": 100, "area_Å²": {"r²SCAN": 3.93, "LDA": 3.87, "PBE0": 3.93, "ωB97M-V": 3.93, "Hartree–Fock": 4.02, "MP2": 3.93, "CCSD(T)": 3.94, "ZBL": 4.41, "Kr–C": 4.05, "Molière": 4.55}, "formulas'_errors_in_%_of_r²SCAN's_area": {"ZBL": 12.3, "Kr–C": 3.1, "Molière": 15.8}, "nuclear_stopping": {"Si on W": {"energy_in_the_laboratory_eV": 115, "eV_Å²": {"r²SCAN": 104.0, "ZBL": 117.0}}, "W on Si": {"energy_in_the_laboratory_eV": 755, "eV_Å²": {"r²SCAN": 682.0, "ZBL": 765.0}}}}, {"energy_eV": 300, "area_Å²": {"r²SCAN": 2.42, "LDA": 2.39, "PBE0": 2.42, "ωB97M-V": 2.41, "Hartree–Fock": 2.45, "MP2": 2.42, "CCSD(T)": 2.42, "ZBL": 2.63, "Kr–C": 2.46, "Molière": 2.86}, "formulas'_errors_in_%_of_r²SCAN's_area": {"ZBL": 8.9, "Kr–C": 1.7, "Molière": 18.5}, "nuclear_stopping": {"Si on W": {"energy_in_the_laboratory_eV": 346, "eV_Å²": {"r²SCAN": 192.0, "ZBL": 209.0}}, "W on Si": {"energy_in_the_laboratory_eV": 2264, "eV_Å²": {"r²SCAN": 1260.0, "ZBL": 1370.0}}}}, {"energy_eV": 1000, "area_Å²": {"r²SCAN": 1.25, "LDA": 1.24, "PBE0": 1.25, "ωB97M-V": 1.25, "Hartree–Fock": 1.25, "ZBL": 1.37, "Kr–C": 1.29, "Molière": 1.54}, "formulas'_errors_in_%_of_r²SCAN's_area": {"ZBL": 9.9, "Kr–C": 3.6, "Molière": 22.9}, "nuclear_stopping": {"Si on W": {"energy_in_the_laboratory_eV": 1153, "eV_Å²": {"r²SCAN": 331.0, "ZBL": 364.0}}, "W on Si": {"energy_in_the_laboratory_eV": 7546, "eV_Å²": {"r²SCAN": 2170.0, "ZBL": 2380.0}}}}, {"energy_eV": 3000, "area_Å²": {"r²SCAN": 0.636, "LDA": 0.635, "PBE0": 0.636, "ωB97M-V": 0.637, "Hartree–Fock": 0.637, "ZBL": 0.69, "Kr–C": 0.655, "Molière": 0.756}, "formulas'_errors_in_%_of_r²SCAN's_area": {"ZBL": 8.4, "Kr–C": 2.9, "Molière": 18.7}, "nuclear_stopping": {"Si on W": {"energy_in_the_laboratory_eV": 3458, "eV_Å²": {"r²SCAN": 506.0, "ZBL": 548.0}}, "W on Si": {"energy_in_the_laboratory_eV": 22638, "eV_Å²": {"r²SCAN": 3310.0, "ZBL": 3590.0}}}}]}, "electronic_states": {"about": "In r²SCAN. The screening is the energy as a share of the bare nuclei's repulsion. The spin is the excess of electrons with one spin over those with the other, or 2S. Where S² is well over S(S + 1), the determinant mixes several spin states, and its spin needn't be the true ground state's. Other methods' spins are given where their lowest configuration's differs. A dipole is positive if the second atom's end is. The next configuration's energy is over the lowest's, and is given only where one that was run lies within 1 eV. It has to differ in its numbers of σ, π, δ or φ electrons, or of doubly filled orbitals.", "values": [{"distance_Å": 0.25, "screening": 0.162, "electrons": "32 σ, 36 π, 16 δ, 4 φ", "spin": 0, "S²": 0.0, "highest_filled_level_eV": -5.56, "dipole_D": 3.05, "starts_tried": 6}, {"distance_Å": 0.3, "screening": 0.124, "electrons": "32 σ, 36 π, 16 δ, 4 φ", "spin": 0, "S²": 0.0, "highest_filled_level_eV": -5.86, "dipole_D": 2.49, "starts_tried": 7}, {"distance_Å": 0.35, "screening": 0.0966, "electrons": "32 σ, 36 π, 16 δ, 4 φ", "spin": 0, "S²": 0.0, "highest_filled_level_eV": -6.13, "dipole_D": 1.64, "starts_tried": 6}, {"distance_Å": 0.4, "screening": 0.0768, "electrons": "32 σ, 36 π, 16 δ, 4 φ", "spin": 0, "S²": 0.0, "highest_filled_level_eV": -5.5, "dipole_D": -0.32, "starts_tried": 8}, {"distance_Å": 0.45, "screening": 0.0615, "electrons": "32 σ, 36 π, 16 δ, 4 φ", "spin": 0, "S²": 0.62, "highest_filled_level_eV": -4.68, "dipole_D": -0.88, "spin_in_other_methods": {"Hartree–Fock": 2}, "next_configuration_eV": 0.1, "starts_tried": 11}, {"distance_Å": 0.5, "screening": 0.0493, "electrons": "32 σ, 36 π, 16 δ, 4 φ", "spin": 0, "S²": 0.0, "highest_filled_level_eV": -5.47, "dipole_D": 2.6, "starts_tried": 8}, {"distance_Å": 0.6, "screening": 0.0323, "electrons": "32 σ, 36 π, 16 δ, 4 φ", "spin": 0, "S²": 0.0, "highest_filled_level_eV": -4.91, "dipole_D": 4.22, "starts_tried": 11}, {"distance_Å": 0.7, "screening": 0.0222, "electrons": "32 σ, 36 π, 16 δ, 4 φ", "spin": 0, "S²": 0.0, "highest_filled_level_eV": -4.91, "dipole_D": 3.69, "starts_tried": 10}, {"distance_Å": 0.8, "screening": 0.0157, "electrons": "32 σ, 36 π, 16 δ, 4 φ", "spin": 0, "S²": 0.0, "highest_filled_level_eV": -5.11, "dipole_D": 2.65, "starts_tried": 14}, {"distance_Å": 0.9, "screening": 0.0112, "electrons": "32 σ, 36 π, 16 δ, 4 φ", "spin": 0, "S²": 0.0, "highest_filled_level_eV": -4.52, "dipole_D": 1.89, "starts_tried": 16}, {"distance_Å": 1.0, "screening": 0.00788, "electrons": "33 σ, 36 π, 15 δ, 4 φ", "spin": 2, "S²": 2.01, "highest_filled_level_eV": -4.32, "dipole_D": 1.53, "spin_in_other_methods": {"LDA": 0, "PBE0": 0, "ωB97M-V": 0, "MP2": 0, "CCSD(T)": 0}, "next_configuration_eV": 0.13, "starts_tried": 20}, {"distance_Å": 1.1, "screening": 0.00548, "electrons": "33 σ, 36 π, 15 δ, 4 φ", "spin": 2, "S²": 2.01, "highest_filled_level_eV": -3.96, "dipole_D": 1.8, "next_configuration_eV": 0.95, "starts_tried": 16}, {"distance_Å": 1.2, "screening": 0.00382, "electrons": "33 σ, 36 π, 15 δ, 4 φ", "spin": 2, "S²": 2.01, "highest_filled_level_eV": -3.53, "dipole_D": 1.82, "spin_in_other_methods": {"Hartree–Fock": 4}, "next_configuration_eV": 0.35, "starts_tried": 40}, {"distance_Å": 1.3, "screening": 0.0026, "electrons": "34 σ, 36 π, 14 δ, 4 φ", "spin": 4, "S²": 6.02, "highest_filled_level_eV": -3.91, "dipole_D": -1.14, "spin_in_other_methods": {"LDA": 2, "ωB97M-V": 2}, "next_configuration_eV": 0.31, "starts_tried": 38}, {"distance_Å": 1.4, "screening": 0.00172, "electrons": "34 σ, 36 π, 14 δ, 4 φ", "spin": 4, "S²": 6.02, "highest_filled_level_eV": -4.43, "dipole_D": -0.28, "starts_tried": 34}, {"distance_Å": 1.5, "screening": 0.00107, "electrons": "34 σ, 36 π, 14 δ, 4 φ", "spin": 4, "S²": 6.03, "highest_filled_level_eV": -4.71, "dipole_D": 0.35, "next_configuration_eV": 0.47, "starts_tried": 34}, {"distance_Å": 1.6, "screening": 0.000604, "electrons": "34 σ, 36 π, 14 δ, 4 φ", "spin": 4, "S²": 6.04, "highest_filled_level_eV": -4.51, "dipole_D": 0.82, "next_configuration_eV": 0.91, "starts_tried": 33}, {"distance_Å": 1.8, "screening": 7.56e-06, "electrons": "34 σ, 36 π, 14 δ, 4 φ", "spin": 4, "S²": 6.07, "highest_filled_level_eV": -4.4, "dipole_D": 1.5, "spin_in_other_methods": {"ωB97M-V": 2, "MP2": 2}, "next_configuration_eV": 0.22, "starts_tried": 40}, {"distance_Å": 2.0, "screening": -0.000287, "electrons": "35 σ, 36 π, 13 δ, 4 φ", "spin": 2, "S²": 2.02, "highest_filled_level_eV": -5.02, "dipole_D": 2.33, "spin_in_other_methods": {"Hartree–Fock": 4, "MP2": 0, "CCSD(T)": 0}, "next_configuration_eV": 0.06, "starts_tried": 40}, {"distance_Å": 2.2, "screening": -0.000423, "electrons": "35 σ, 35 π, 14 δ, 4 φ", "spin": 4, "S²": 6.17, "highest_filled_level_eV": -4.82, "dipole_D": 2.48, "spin_in_other_methods": {"LDA": 2, "MP2": 0}, "next_configuration_eV": 0.2, "starts_tried": 35}]}, "convergence_with_the_basis": [{"distance_Å": 0.4, "r²SCAN_eV": {"double_zeta": 2894.4, "triple_zeta": 2863.9, "quadruple_zeta": 2860.1}, "triple_over_quadruple_in_%": 0.1}, {"distance_Å": 0.8, "r²SCAN_eV": {"double_zeta": 297.6, "triple_zeta": 293.1, "quadruple_zeta": 292.3}, "triple_over_quadruple_in_%": 0.3}, {"distance_Å": 1.3, "r²SCAN_eV": {"double_zeta": 30.29, "triple_zeta": 29.86, "quadruple_zeta": 29.71}, "triple_over_quadruple_in_%": 0.5}, {"distance_Å": 1.6, "r²SCAN_eV": {"double_zeta": 5.828, "triple_zeta": 5.628, "quadruple_zeta": 5.573}, "triple_over_quadruple_in_%": 1.0}], "against_VASP": {"about": "How close VASP's PAW files can come. These are other runs than those above: r²SCAN without spin and with Fermi smearing of 0.3 eV, for the pair and its atoms, so that both codes treat spin and occupations alike. The values are free energies. VASP had its PBE-made files, a cubic box of 11 Å and the stated cutoff. Its error is against PySCF with all electrons, and includes those of its frozen cores, its overlapping spheres, its cutoff and its box, and that of PySCF's basis. The box's reached 3.5% in tests with Cs, at 3 eV. VASP's error is given as a percentage only where the all-electron repulsion is over 3 eV. A null is a run that didn't converge or finish, as VASP's may not where its spheres overlap far.", "values": [{"distance_Å": 0.9, "all_electrons_eV": 182.6, "VASP_eV": {"Si and W at 400 eV": 67.92, "Si and W_sv at 400 eV": 109.0, "Si_sv_GW and W_sv_GW at 900 eV": 198.9}, "error_in_%": {"Si and W at 400 eV": -62.8, "Si and W_sv at 400 eV": -40.3, "Si_sv_GW and W_sv_GW at 900 eV": 8.9}}, {"distance_Å": 1.0, "all_electrons_eV": 114.6, "VASP_eV": {"Si and W at 400 eV": 49.88, "Si and W_sv at 400 eV": 75.17, "Si_sv_GW and W_sv_GW at 900 eV": 120.9}, "error_in_%": {"Si and W at 400 eV": -56.5, "Si and W_sv at 400 eV": -34.4, "Si_sv_GW and W_sv_GW at 900 eV": 5.5}}, {"distance_Å": 1.1, "all_electrons_eV": 71.72, "VASP_eV": {"Si and W at 400 eV": 36.52, "Si and W_sv at 400 eV": 51.67, "Si_sv_GW and W_sv_GW at 900 eV": 74.1}, "error_in_%": {"Si and W at 400 eV": -49.1, "Si and W_sv at 400 eV": -28.0, "Si_sv_GW and W_sv_GW at 900 eV": 3.3}}, {"distance_Å": 1.2, "all_electrons_eV": 44.85, "VASP_eV": {"Si and W at 400 eV": 26.47, "Si and W_sv at 400 eV": 35.13, "Si_sv_GW and W_sv_GW at 900 eV": 45.94}, "error_in_%": {"Si and W at 400 eV": -41.0, "Si and W_sv at 400 eV": -21.7, "Si_sv_GW and W_sv_GW at 900 eV": 2.4}}, {"distance_Å": 1.3, "all_electrons_eV": 27.8, "VASP_eV": {"Si and W at 400 eV": 18.67, "Si and W_sv at 400 eV": 23.35, "Si_sv_GW and W_sv_GW at 900 eV": 28.48}, "error_in_%": {"Si and W at 400 eV": -32.8, "Si and W_sv at 400 eV": -16.0, "Si_sv_GW and W_sv_GW at 900 eV": 2.4}}, {"distance_Å": 1.4, "all_electrons_eV": 16.63, "VASP_eV": {"Si and W at 400 eV": 12.38, "Si and W_sv at 400 eV": 14.79, "Si_sv_GW and W_sv_GW at 900 eV": 17.08}, "error_in_%": {"Si and W at 400 eV": -25.6, "Si and W_sv at 400 eV": -11.1, "Si_sv_GW and W_sv_GW at 900 eV": 2.7}}, {"distance_Å": 1.5, "all_electrons_eV": 9.019, "VASP_eV": {"Si and W at 400 eV": 7.179, "Si and W_sv at 400 eV": 8.389, "Si_sv_GW and W_sv_GW at 900 eV": 9.283}, "error_in_%": {"Si and W at 400 eV": -20.4, "Si and W_sv at 400 eV": -7.0, "Si_sv_GW and W_sv_GW at 900 eV": 2.9}}, {"distance_Å": 1.6, "all_electrons_eV": 3.77, "VASP_eV": {"Si and W at 400 eV": 3.014, "Si and W_sv at 400 eV": 3.618, "Si_sv_GW and W_sv_GW at 900 eV": 3.898}, "error_in_%": {"Si and W at 400 eV": -20.0, "Si and W_sv at 400 eV": -4.0, "Si_sv_GW and W_sv_GW at 900 eV": 3.4}}, {"distance_Å": 1.8, "all_electrons_eV": -2.11, "VASP_eV": {"Si and W at 400 eV": -2.227, "Si and W_sv at 400 eV": -2.081, "Si_sv_GW and W_sv_GW at 900 eV": -2.078}}, {"distance_Å": 2.0, "all_electrons_eV": -4.381, "VASP_eV": {"Si and W at 400 eV": -4.391, "Si and W_sv at 400 eV": -4.354, "Si_sv_GW and W_sv_GW at 900 eV": -4.368}}, {"distance_Å": 2.2, "all_electrons_eV": -4.885, "VASP_eV": {"Si and W at 400 eV": -4.871, "Si and W_sv at 400 eV": -4.863, "Si_sv_GW and W_sv_GW at 900 eV": -4.878}}]}, "notes_on_the_results": {"doubts": ["CCSD(T) isn't given at 1.8 Å, where its two bases seem to have ended in unlike determinants.", "At 1.2 Å a coupled-cluster amplitude is over 0.25, so one determinant describes the pair poorly, and MP2 and CCSD(T) are less sure there."]}, "run_times": ["a free atom's levels in PySCF, in r²SCAN and then Hartree–Fock, to choose its frozen core, 2 runs (1 atoms): 2 to 18 s each on 16 vCPUs (AMD EPYC).", "all-electron runs of a free atom in PySCF: a search of its configurations in r²SCAN, and then LDA, PBE0, ωB97M-V, Hartree–Fock, MP2 and CCSD(T), 2 runs (1 atoms): 9 to 366 s each on 16 vCPUs (AMD EPYC, Intel Xeon).", "all-electron runs of the pair at each distance in PySCF: a search of its configurations in r²SCAN, and then LDA, PBE0, ωB97M-V, Hartree–Fock, MP2 and CCSD(T) (2 atoms): 5,766 s on 32 vCPUs (AMD EPYC).", "a search of the pair's configurations, in all-electron Hartree–Fock in PySCF (2 atoms): 2,698 s on 16 vCPUs (AMD EPYC).", "all-electron runs of a free atom in PySCF, from each high-spin filling of its s and d orbitals: r²SCAN, LDA, PBE0, ωB97M-V, Hartree–Fock, MP2 and CCSD(T) (1 atoms): 236 s on 16 vCPUs (Intel Xeon).", "all-electron r²SCAN single points without spin in PySCF, of the pair and its atoms (2 atoms): 165 s on 16 vCPUs (AMD EPYC)."]}